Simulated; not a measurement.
{"film": "amorphous InGaZnO₄ (cooled at 270 K/ps)", "defect": "an oxygen vacancy", "method": "Plane-wave PAW DFT in VASP 6.6.1, with the potentials In_d, Ga_d_GW, Zn, O and H, at 450 eV, in a periodic amorphous cell of about 72 metal atoms, made self-consistent at the one k-point (¼, ¼, ¼). Each run begins with a rough one in PBEsol, which in a charged cell gives a BRMIX warning, as it starts from neutral atoms. Every run is a single point at a structure that r²SCAN relaxed in our DFT code, in a cell that a learned potential had quenched. A defect's structure is a minimum from a search about one site. It needn't be the lowest there, nor its charge the stable one. The cell has one defect for about 100 O, and a uniform background cancels any charge. Its O are matched to the perfect film's by the least movement, which also names any vacant site, and a distance from the defect is from the nearest of that site and its H. r²SCAN and LAK are meta-GGAs, and HSE06 is a screened hybrid. A quadrupole coupling, as NMR sees it, is C_Q = eQV_zz/h, where V_zz is the largest principal value in size of the electric field gradient at the nucleus, with the atoms at rest and no spin. η is that tensor's asymmetry, from 0 to 1, and near 1 the sign of C_Q means little. Q is 2.85783 for ²H, −25.58 for ¹⁷O, 772 for ¹¹⁵In, 107 for ⁷¹Ga and 122 for ⁶⁷Zn, in mb (Pyykkö, Mol. Phys. 116, 1328, 2018), the last good to 8%. The cores are frozen, so their polarisation is left out. The atoms described are any H, any hydroxyl's O, the nearest metal to any H on metal and, where electrons are trapped, the nearby metal or pair of metals whose spheres gain most s electrons in r²SCAN. Beside an H, those must also match the metals that hold the electrons in our DFT code. If that leaves no O or no metal, the most changed one is added, which is that within 4 Å whose 1s level the defect moves most, up or down. In, Ga and Zn count as bonded to O within 2.65, 2.35 and 2.5 Å, and to H within 2.45, 2.2 and 2.25, and H to O within 1.3.", "film's_making": "The film is modelled by 8 cubic, periodic and stoichiometric cells of 168 atoms, with no surface and no hydrogen of their own. A learned potential cooled each from a melt, at 270 K/ps from 1,900 to 700 K, at no pressure. r²SCAN relaxed the cells to zero pressure, though a cube keeps a shear stress of about 1 GPa, and aged them: it put a vacancy (neutral, and +2) or a proton at each O, or a hydride beside each metal atom, relaxed, undid that and relaxed again, and kept any form that was over 0.04 eV lower with no O–O or metal–metal bond. A wider search can still find lower ones. A sputtered or ALD film isn't made so, and its structure may differ.", "known_errors": "Against PySCF's r²SCAN with all electrons in 11 small molecules, the gradients at In, Ga and Zn were on average 10 to 12% too small with the usual potentials, and 2 to 4% with semicore ones, which free the next s and p shells. With either they were about 4% too small at O, and 3% too large at H. In four cells of amorphous InGaZnO₄, semicore potentials raised In's by 10%, Ga's by 9% and Zn's by 4%. No value here is corrected for that. In five defects' cells with the usual potentials, a cutoff of 600 eV or four k-points moved an element's in r²SCAN by under 1% on average. No larger cell was tried, and no second code has repeated a film.", "lab_check": "Against seven measured couplings of Zn, Ga and O in crystalline oxides and hydroxides, r²SCAN's median miss was 20%, which misses our bar of 15%, LAK's 20% and HSE06's 18%. r²SCAN's were 20 to 26% too small at three Ga, 43% at the one Zn, and up to 17% too large at three O. With semicore potentials, which we tried afterwards, its median miss was 18%. We found none at In or H, or in a film.", "series": "Quadrupole couplings: oxygen vacancies in amorphous InGaZnO₄ (cooled at 270 K/ps)", "cell": {"name": "cell 8, site 107", "atoms_with_no_defect": "In24 Ga24 Zn24 O96", "side_Å": 12.96, "film's_density_g/cm³": 5.75}, "charge": "+2", "metals_about_the_vacant_site_in_the_perfect_film": "InZn2", "atoms_within_4_Å_of_the_defect_or_described_below,_by_their_numbers_in_this_cell,_xyz_in_Å": "the vacant site: 0.00 0.00 0.00; Zn 69: 0.92 -1.23 2.12; Zn 51: 1.86 1.76 -0.79; O 140: 2.00 0.43 -2.10; O 77: -0.85 -2.63 -1.30; In 2: -2.50 -1.55 -0.87; O 76: -2.98 0.36 -1.48; O 90: -0.51 -2.41 2.30; O 83: 3.00 1.40 0.68; O 75: 0.61 2.58 2.20; O 152: 1.38 0.24 3.18; O 102: 1.96 -2.62 1.36; Zn 49: 0.67 0.92 -3.36; Ga 46: 2.21 1.73 2.30; O 79: 0.97 3.44 -0.70; O 116: -0.79 -0.34 -3.60; O 156: -0.59 2.31 -2.90; Zn 61: -0.11 -2.20 -3.15", "about_this_form": ["The perfect film here is a lower form of the cell, to which the search for this defect led.", "The film doesn't go back once this defect is undone, so its changes include a lasting rearrangement."], "nuclei": [{"nucleus": "¹⁷O of atom 152", "is": "the most changed O within 4 Å", "neighbours_(and_how_many_O_each_metal_has)": "Zn at 1.86 Å (3 O), Ga at 1.92 Å (4 O), Zn at 2.14 Å (5 O), In at 2.27 Å (5 O)", "from_the_defect_Å": 3.47, "in_the_perfect_film": "Ga at 1.87 Å (4 O), Zn at 1.99 Å (5 O), Zn at 2.03 Å (4 O), In at 2.29 Å (5 O)", "moved_from_there_Å": 0.37, "in_the_perfect_film_in_r²SCAN": {"C_Q_MHz": 2.84, "η": 0.68}, "C_Q_MHz": {"r²SCAN": 3.08, "LAK": 2.92, "HSE06": 3.19}, "η": {"r²SCAN": 0.37, "LAK": 0.36, "HSE06": 0.4}}, {"nucleus": "⁶⁷Zn of atom 69", "is": "the most changed metal within 4 Å", "neighbours": "O at 1.86, 1.87 and 1.89 Å; nearest metal Ga at 2.75 Å", "from_the_defect_Å": 2.62, "in_the_perfect_film": "O at 1.87, 1.93, 2.03 and 2.04 Å; nearest metal Zn at 2.91 Å", "moved_from_there_Å": 0.8, "in_the_perfect_film_in_r²SCAN": {"C_Q_MHz": -25.7, "η": 0.58}, "C_Q_MHz": {"r²SCAN": 49.5, "LAK": 50.2, "HSE06": 50.6}, "η": {"r²SCAN": 0.36, "LAK": 0.35, "HSE06": 0.4}}], "other_atoms_within_4_Å": {"columns": "the atom (and its neighbours), its distance from the defect in Å, C_Q in MHz in the perfect film in r²SCAN, the same here in r²SCAN, LAK and HSE06, and η here in r²SCAN", "rows": ["Zn 51 (3 O, was 4 O) 2.68 27.8 52.2 53.2 53.0 0.17", "O 140 (GaZn2, was GaZn3) 2.93 -3.65 4.80 4.47 4.93 0.81", "O 77 (InGaZn) 3.06 5.98 6.03 5.65 6.21 0.19", "In 2 (4 O, was 5 O) 3.07 -249 -298 -293 -320 0.61", "O 76 (In3) 3.35 4.94 5.66 5.11 5.93 0.58", "O 90 (Ga2Zn) 3.37 4.50 3.48 3.20 3.64 0.90", "O 83 (GaZn2, was Ga2Zn2) 3.38 -2.98 4.18 3.82 4.37 0.40", "O 75 (Ga2, was InGa2) 3.45 4.67 4.21 3.82 4.44 0.63", "O 102 (Ga2Zn, was Ga2Zn2) 3.54 -2.49 4.84 4.42 5.07 0.83", "Zn 49 (4 O) 3.55 26.8 24.1 24.6 24.4 0.54", "Ga 46 (4 O) 3.63 -12.4 19.0 19.0 19.7 0.24", "O 79 (Ga2Zn) 3.64 4.83 4.20 3.87 4.33 0.36", "O 116 (InGaZn2) 3.70 -1.20 1.20 1.25 1.12 0.42", "O 156 (InGaZn) 3.76 2.91 3.82 3.42 4.06 0.61", "Zn 61 (4 O) 3.85 24.5 24.0 24.6 24.4 0.19"]}, "run_times": ["r²SCAN ground state, with core levels and field gradients, in VASP, 2 runs (167 to 168 atoms): 798 to 943 s each on 16 vCPUs (AMD EPYC, Intel Xeon).", "LAK ground state, with core levels and field gradients, in VASP (167 atoms): 1,013 s on 16 vCPUs (Intel Xeon).", "HSE06 ground state, with core levels and field gradients, in VASP (167 atoms): 3,587 s on 16 vCPUs (AMD EPYC)."]}